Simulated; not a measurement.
{"formula": "TiFe5Co6", "space_group": "Cmmm", "property": "relaxed structure and formation energy", "method": {"name": "r²SCAN", "program": "dft", "known_error": "On magnetic metals in our tests, it missed measured formation enthalpies by 0.08 eV per atom and volumes by 2% on average. Its competing phases and elements may have used any of our builds. Put on one zero, their energies agreed within 0.13 meV per atom in nine of ten, but about one magnetic run in fifty ended in another state."}, "notes": ["A learned potential took the relaxation's first steps, and DFT finished it. No distortion of lower symmetry was looked for, except any that an order of spins or orbitals brings, so the crystal may be unstable against one.", "The hull is built from a list of measured and predicted phases of these elements, in the same method. Most of those were relaxed by a learned potential and then loosely by DFT, which in a few left the potential's cell as it was.", "In our tests the cohesive energies of 22 transition metals missed by 0.4 eV per atom on average, and a compound carries its elements' errors in proportion.", "The states at the Fermi level are averaged over about 0.1 eV.", "A label such as Fe1 counts that element's sites, in the structure's order.", "The formation energy is relative to ω-Ti (lower in r²SCAN than its usual form), ferromagnetic bcc Fe and ferromagnetic fcc Co (lower in r²SCAN than its usual form).", "Our list of phases has no other structure of this formula, so none was compared.", "r²SCAN puts the magnetic metals Cr, Fe and Co too low in energy beside many of their compounds, so one that has been made can seem unstable, most of all where that element is among its competing phases. In our tests, the formation energies of CoSb, Co₂P, Zr₂Co, HfCo₂, FeGe, FeSi and Cr₃Si lay about 0.1 to 0.2 eV per atom above measured ones, but those of Pt's alloys with Cr or Fe (CrPt₃, FePt, FePt₃ and Fe₃Pt) lay about as far below.", "r²SCAN can give a metal moments that are too large, or that the real one lacks, and can choose the wrong order."], "values": {"formation_energy_eV_per_atom": -0.23, "energy_above_hull_meV_per_atom": 20, "cohesive_energy_eV_per_atom": 4.93, "band_gap_eV": 0.0, "states_at_fermi_level_per_eV_per_atom": 0.42, "unenhanced_sommerfeld_coefficient_mJ_per_K2_per_mol_of_atoms": 0.99, "density_g_per_cm3": 8.02, "volume_Å3_per_atom": 11.74, "magnetic_order": "ferrimagnetic", "kind_of_order_is_decided_in_this_method": true, "net_moment_μB_per_formula_unit": 24.8, "dimensions_of_bonding": 3, "is_polar": false, "nearest_neighbours_Å": {"Fe–Co": 2.45, "Ti–Co": 2.5}, "neighbours": {"Ti": "8 Co (4 at 2.50 and 4 at 2.51 Å) and 6 Fe at 2.87 Å", "Fe1": "8 Co (4 at 2.46 and 4 at 2.49 Å), 4 Fe at 2.85 Å and 2 Ti at 2.87 Å", "Fe2": "8 Co (2 at 2.46, 4 at 2.49 and 2 at 2.51 Å), 4 Fe (2 at 2.84 and 2 at 2.87 Å) and 2 Ti at 2.87 Å", "Fe3": "8 Co (2 at 2.45, 2 at 2.46 and 4 at 2.47 Å) and 6 Fe (2 at 2.85, 2 at 2.87 and 2 at 2.88 Å)", "Co1": "6 Fe (2 at 2.45, 2 at 2.46 and 2 at 2.51 Å), 2 Ti at 2.50 Å and 6 Co (1 at 2.80, 4 at 2.88 and 1 at 2.94 Å)", "Co2": "7 Fe (2 at 2.46, 2 at 2.47 and 3 at 2.49 Å), 1 Ti at 2.51 Å and 6 Co at 2.82 to 2.91 Å"}, "lowest_mixture_of_other_formulas": [{"formula": "FeCo", "space_group": "Pm-3m", "share_of_atoms": 0.833, "formation_energy_eV_per_atom": -0.219, "structure_is_from": "the Materials Project"}, {"formula": "TiCo", "space_group": "Pm-3m", "share_of_atoms": 0.167, "formation_energy_eV_per_atom": -0.408, "structure_is_from": "the Materials Project"}], "energy_above_that_mixture_meV_per_atom": 20}, "structure": {"cell": {"a": 4.042, "b": 12.144, "c": 5.739}, "sites": [["Ti", "2a", 0, 0, 0], ["Fe", "2d", 0, 0, 0.5], ["Fe", "4i", 0, 0.3321, 0], ["Fe", "4j", 0, 0.3342, 0.5], ["Co", "4l", 0, 0.5, 0.2562], ["Co", "8n", 0, 0.1687, 0.2532]], "relaxed_in": "r²SCAN", "before_relaxation": {"source": "a calculated one from the Alexandria database", "space_group": "Cmmm", "cell": {"a": 4.042, "b": 12.094, "c": 5.76}, "sites": [["Ti", "2a", 0, 0, 0], ["Fe", "2d", 0, 0, 0.5], ["Fe", "4i", 0, 0.3319, 0], ["Fe", "4j", 0, 0.3339, 0.5], ["Co", "4l", 0, 0.5, 0.2561], ["Co", "8n", 0, 0.1683, 0.2537]]}}, "notes_on_the_results": {"notes": ["The relaxed crystal is itself among the listed phases, one from Alexandria."]}, "run_times": {"relaxation_and_ground_state": ["The learned potential PET-OMat, first guess at the structure, which DFT may not use (12 atoms): 13 s on 4 vCPUs (Intel Xeon).", "r²SCAN single point, 2 runs (12 atoms, spin-polarised): 65 s (72 k-points) and 88 s (216 k-points, light settings) on 4 vCPUs (Intel Xeon).", "r²SCAN relaxation, 4 runs (spin-polarised): from 19 s (12 atoms, 270 k-points, 5 steps) to 57 s (24 atoms, 140 k-points, 9 steps) on 16 vCPUs, summing to 2.2 min.", "r²SCAN single point, 20 runs (12 atoms, light settings): from 19 s (216 k-points) to 2.1 min (216 k-points, spin-polarised) on 4 vCPUs (Intel Xeon), summing to 20 min.", "r²SCAN single point, 20 runs (spin-polarised): from 10 s (24 atoms, 120 k-points, light settings) to 53 s (48 atoms, 60 k-points, light settings) on 16 vCPUs, summing to 8.2 min.", "r²SCAN single point with band energies (12 atoms, 576 k-points, bands at 261 k-points, spin-polarised): 45 s on 16 vCPUs (Intel Xeon).", "Together these used 4.5 vCPU-hours."]}}